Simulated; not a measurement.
{"formula": "Ba3Sn2Sb2", "space_group": "C2/m", "property": "band gap under pressure", "method": {"name": "r²SCAN+rVV10, from cells of slightly less and more volume with the shape and atoms relaxed, at 0 K", "program": "dft", "known_error": "In our tests of r²SCAN on nine mostly stiff crystals without moments, the gap's dE/d ln V was on average 1.0 eV from the measured one and its dE/dP 7 meV per GPa, though a soft crystal's error per GPa can be many times that."}, "caution": "Some of these results are doubtful; see the notes after them.", "values": {"gap_slope_with_pressure_meV_per_GPa": null, "gap_slope_with_log_volume_eV": null, "least_direct_gap_slope_with_log_volume_eV": null, "hydrostatic_bulk_modulus_GPa": 33.8}, "structure": {"cell": {"a": 13.076, "b": 4.805, "c": 9.747, "beta": 120.39}, "sites": [["Ba", "2a", 0, 0, 0], ["Ba", "4i", 0.165, 0, 0.6199], ["Sn", "4i", 0.2906, 0, 0.1045], ["Sb", "4i", 0.4581, 0, 0.7012]], "relaxed_in": "r²SCAN+rVV10", "starting_structure": "a calculated one from the Alexandria database"}, "ground_state": {"method": "r²SCAN+rVV10", "program": "dft", "energy_above_hull_meV_per_atom": 31, "band_gap_eV": 0.06, "band_gap_with_spin_orbit_eV": 0.0, "magnetic_order": "none"}, "notes_on_the_results": {"notes": ["With 1% less and more volume (steps of 0.01 in ln V), and the shape and atoms relaxed, the pressure changes by +0.34 and −0.33 GPa, which is a bulk modulus of 33.8 GPa. Each 1% of volume changes a by 0.45%, b by 0.33% and c by 0.40%, and the angles too.", "The r²SCAN+rVV10 gap falls under 0.05 eV, which counts as none, when stretched, so no slope is given. From the squeezed cell to the stretched one, the conduction bands begin 0.071, 0.055 and 0.039 eV above the top of the valence bands.", "Spin–orbit coupling closes the gap in r²SCAN+rVV10, so these values, which leave it out, may be far off.", "The remaining notes are on the crystal's structure and ground state.", "In r²SCAN+rVV10, a gap as narrow as this crystal's is often half the real one, or less."]}, "run_times": {"this_property": ["r²SCAN+rVV10 relaxation in a fixed cell, 7 runs (7 atoms, 180 k-points): from 5 s (1 step) to 38 s (5 steps) on 16 vCPUs, summing to 1.9 min.", "r²SCAN+rVV10 single point with band energies, 3 runs (7 atoms, 108 k-points): from 7 s (bands at 157 k-points) to 11 s (bands at 156 k-points) on 16 vCPUs, summing to 28 s.", "Together these used 38 vCPU-minutes."]}}